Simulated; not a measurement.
{"formula": "BaSc2(SeO3)4", "space_group": "P-1", "property": "Seebeck coefficient against doping and temperature", "of": {"carriers": "holes"}, "method": {"name": "Boltzmann equation at a constant relaxation time, on r²SCAN's bands with spin–orbit coupling", "program": "The DFT code and BoltzTraP2 26.3.1"}, "notes": ["BoltzTraP2 interpolated the bands from 227 k-points that symmetry leaves distinct, and misses further points near the edges by about 1 meV.", "Each mass is that of one parabolic band with as many holes and the same conductivity or Seebeck coefficient.", "The values without an axis are for grains of all orientations side by side. In so low a symmetry the axes are the conductivity's principal ones, which are found anew at each doping and temperature.", "While one sign of carrier conducts, the coefficient depends on how the relaxation time changes with energy, and not on its length. The second set of values has scattering in proportion to the density of states, which in doped crystals missed measurements by more, nearly always falling short, and sometimes had the wrong sign.", "The highest power factor is sought among the dopings of 10¹⁷ to 10²¹ per cm³ that give the coefficient the carriers' own sign, and leave the Fermi level within 0.5 eV of the gap.", "Doping only moves the Fermi level in the static crystal's bands, which is crude at 10²¹ per cm³. Phonon drag and polarons are left out, and whether the crystal can be so doped or so heated isn't calculated.", "The remaining notes are on the crystal's structure and ground state.", "The gap in r²SCAN is typically 20 to 30% too narrow, by our tests."], "caution": "Some of these results are doubtful; see the notes after them.", "structure": {"cell": {"a": 5.374, "b": 7.079, "c": 7.975, "alpha": 85.67, "beta": 89.52, "gamma": 85}, "sites": [["Ba", "1a", 0, 0, 0], ["Sc", "1b", 0, 0, 0.5], ["Sc", "1e", 0.5, 0.5, 0], ["Se", "2i", 0.0063, 0.5479, 0.735], ["Se", "2i", 0.4766, 0.1992, 0.687], ["O", "2i", 0.0231, 0.7119, 0.5721], ["O", "2i", 0.16, 0.6424, 0.8936], ["O", "2i", 0.2459, 0.9359, 0.2999], ["O", "2i", 0.2744, 0.03, 0.6782], ["O", "2i", 0.2976, 0.4155, 0.2095], ["O", "2i", 0.4368, 0.241, 0.895]], "relaxed_in": "r²SCAN", "starting_structure": "a calculated one from the Open Quantum Materials Database"}, "values": {"net_doping_per_cm3": [1e+18, 1e+19, 1e+20, 1e+21], "seebeck_coefficient_microvolt_per_K": {"300 K": [617, 420, 234, 95], "600 K": [717, 518, 322, 135], "900 K": [754, 556, 358, 161]}, "seebeck_coefficient_with_scattering_by_density_of_states_microvolt_per_K": {"300 K": [534, 336, 149, 24], "600 K": [642, 444, 249, 80], "900 K": [699, 501, 304, 118]}, "seebeck_coefficient_by_axis_microvolt_per_K": {"best conducting": {"300 K": [619, 422, 236, 99], "600 K": [721, 523, 327, 140], "900 K": [756, 558, 360, 162]}, "second": {"300 K": [605, 408, 220, 74], "600 K": [698, 500, 304, 118], "900 K": [743, 545, 347, 154]}, "third": {"300 K": [636, 439, 254, 108], "600 K": [729, 531, 334, 141], "900 K": [761, 563, 364, 165]}}, "conductivity_over_relaxation_time_1e18_per_ohm_m_s": {"300 K": [0.012, 0.12, 1.1, 8.1], "600 K": [0.0078, 0.077, 0.75, 6.1], "900 K": [0.0055, 0.055, 0.54, 4.6]}, "conductivity_over_relaxation_time_by_axis_1e18_per_ohm_m_s": {"best conducting": {"300 K": [0.021, 0.21, 2.0, 14], "600 K": [0.014, 0.14, 1.4, 11], "900 K": [0.01, 0.1, 0.99, 8.5]}, "second": {"300 K": [0.01, 0.1, 0.93, 5.7], "600 K": [0.0057, 0.057, 0.55, 4.0], "900 K": [0.0038, 0.038, 0.37, 3.0]}, "third": {"300 K": [0.0049, 0.049, 0.47, 4.0], "600 K": [0.0037, 0.037, 0.36, 3.1], "900 K": [0.0027, 0.027, 0.27, 2.3]}}, "fermi_level_below_the_valence_band_top_eV": {"300 K": [-0.12, -0.06, 0.01, 0.1], "600 K": [-0.31, -0.19, -0.07, 0.07], "900 K": [-0.53, -0.35, -0.17, 0.03]}, "conductivity_mass_in_electron_masses": {"300 K": [2.4, 2.4, 2.5, 3.5], "600 K": [3.6, 3.6, 3.7, 4.6], "900 K": [5.1, 5.1, 5.2, 6.1]}, "seebeck_mass_in_electron_masses": {"300 K": [2.6, 2.6, 2.8, 3.4], "600 K": [2.8, 2.8, 2.8, 2.6], "900 K": [2.5, 2.5, 2.5, 2.3]}, "highest_power_factor_over_relaxation_time_1e10_W_per_m_K2_s": {"300 K": 8.1, "600 K": 12, "900 K": 13}, "doping_at_that_power_factor_per_cm3": {"300 K": 5e+20, "600 K": 6e+20, "900 K": 7e+20}, "seebeck_coefficient_at_that_power_factor_microvolt_per_K": {"300 K": 132, "600 K": 181, "900 K": 194}, "gap_of_these_bands_eV": 4.52}, "ground_state": {"method": "r²SCAN", "program": "dft", "energy_above_hull_meV_per_atom": 0, "magnetic_order": "none"}, "notes_on_the_results": {"notes": ["The bands have a gap of 4.52 eV, against a gap of 4.53 eV without spin–orbit coupling.", "Within 0.3 eV of their top, the valence bands have maxima at the zone-boundary point k = (0.5, 0.5, 0) (one valley) and at the zone-boundary point k = (0.5, 0.5, 0.5) (one valley, 0.23 eV lower). Here k is in the reciprocal axes of the conventional cell. Valleys with a barrier of under 15 meV between them count as one."], "on_the_method": {"known_error": "In our only tests with gaps over 1 eV in r²SCAN, on three oxides and TiCoSb, whose gaps reach 2.2 eV, it fell short of all 14 measured coefficients, typically by a third."}}, "run_times": {"this_property": ["r²SCAN+SOC single point with band energies, 2 runs (19 atoms, 36 k-points): 54 s (bands at 74 k-points) and 2.0 min (bands at 193 k-points) on 16 vCPUs (AMD EPYC).", "BoltzTraP2, band interpolation and Boltzmann transport (19 atoms, 20 bands, 227 irreducible k-points): 5 s on 4 vCPUs (Intel Xeon).", "BoltzTraP2, band interpolation and search for valleys (19 atoms, 20 bands, 227 irreducible k-points): 2 s on 4 vCPUs (Intel Xeon).", "Together these used 47 vCPU-minutes."]}}